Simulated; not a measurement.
{"formula": "C20H15Br2NO", "space_group": "P-1", "property": "orbital make-up of the electronic states", "method": {"name": "r²SCAN+rVV10, with Löwdin's projections of the states", "program": "our DFT code", "known_error": "In our tests on 61 crystals, our DFT code and VASP agreed within 0.05 eV on a centre and 1 point on a share nine times in ten, but another choice of orbitals often changes a share by 10 to 60% of itself, and typically moves a centre by 0.1 eV, or by 0.3 for an early metal's d and 0.7 for a metal's p."}, "notes": ["Our DFT code projects the states on free atoms' orbitals, made orthogonal by Löwdin's method, and our own script averages over energy, so counts and shares are approximate.", "A shell's centre is the mean energy of the middle 80% of its filled states, over all its element's atoms, and its marks are the means around their 10% and 90% points. Its count includes its share of the bonds, so a formally empty shell has one too.", "Energies are from the valence-band top, and states are counted down to −12 eV. A shell may have gaps between its marks, so its centre is a mean and needn't be a level. Weight in a distant band can pull a mark far out, and the centre too.", "The shares of the highest filled and the lowest empty state are means over any states that are degenerate with them. Those within 0.3 eV can differ, since a flatter band nearby can outweigh that state.", "The rest of the states lies in shells that aren't named, such as most elements' outer s, or in no orbital, as between the atoms.", "These states are calculated without spin–orbit coupling, which would split Br 4p.", "The remaining notes are on the crystal's structure and ground state.", "In a crystal of molecules, the gap in r²SCAN+rVV10 was typically 35 to 45% narrower than by G₀W₀ in our tests."], "caution": "Some of these results are doubtful; see the notes after them.", "values": {"filled_shells": {"C 2p": {"electrons_per_atom": 2.8, "centre_eV": -4.86, "lower_mark_eV": -9.4, "upper_mark_eV": -0.9}, "H 1s": {"electrons_per_atom": 0.7, "centre_eV": -5.88, "lower_mark_eV": -9.8, "upper_mark_eV": -3.4}, "O 2p": {"electrons_per_atom": 4.6, "centre_eV": -3.61, "lower_mark_eV": -7.5, "upper_mark_eV": -0.6}, "N 2p": {"electrons_per_atom": 3.7, "centre_eV": -6.13, "lower_mark_eV": -10.7, "upper_mark_eV": -0.9}, "Br 4p": {"electrons_per_atom": 5.0, "centre_eV": -2.68, "lower_mark_eV": -5.8, "upper_mark_eV": -1.1}}, "shares_within_0.3_eV_of_the_valence_band_top_percent": {"C 2p": 81, "N 2p": 9, "O 2p": 6, "Br 4p": 3, "the rest": 1}, "shares_within_0.3_eV_of_the_conduction_band_bottom_percent": {"C 2p": 77, "N 2p": 11, "O 2p": 6, "H 1s": 1, "Br 4p": 1, "the rest": 4}, "shares_of_the_highest_filled_state_percent": {"C 2p": 80, "O 2p": 9, "N 2p": 7, "Br 4p": 3, "the rest": 1}, "shares_of_the_lowest_empty_state_percent": {"C 2p": 77, "N 2p": 11, "O 2p": 5, "H 1s": 1, "Br 4p": 1, "the rest": 4}}, "structure": {"cell": {"a": 7.572, "b": 8.051, "c": 14.516, "alpha": 80.87, "beta": 78.71, "gamma": 81.09}, "sites": [["C", "2i", -0.0405, 0.4543, 0.2142], ["C", "2i", -0.0308, 0.5543, 0.1264], ["C", "2i", 0.0122, 0.9539, 0.2554], ["C", "2i", 0.1647, 0.9302, 0.7394], ["C", "2i", 0.1174, 0.3802, 0.2474], ["C", "2i", 0.1371, 0.5838, 0.0724], ["C", "2i", 0.194, -0.0183, 0.8996], ["C", "2i", 0.2082, 0.5066, 0.5232], ["C", "2i", 0.213, 0.6795, 0.4974], ["C", "2i", 0.2552, 0.8983, 0.8191], ["C", "2i", 0.2956, 0.3958, 0.4597], ["C", "2i", 0.3205, 0.9383, 0.9611], ["C", "2i", 0.2867, 0.4065, 0.1924], ["C", "2i", 0.2949, 0.5112, 0.1057], ["C", "2i", 0.3063, 0.7397, 0.4094], ["C", "2i", 0.3874, 0.4519, 0.3692], ["C", "2i", 0.3916, 0.6275, 0.3463], ["C", "2i", 0.4276, 0.7949, 0.8328], ["C", "2i", 0.4624, 0.8265, 0.9208], ["C", "2i", 0.4538, 0.3157, 0.2245], ["H", "2i", -0.0036, 0.8277, 0.2418], ["H", "2i", 0.0588, 0.9427, 0.3226], ["H", "2i", 0.0697, 0.0678, 0.9113], ["H", "2i", 0.1543, 0.3909, 0.8998], ["H", "2i", 0.1151, 1.0036, 0.1982], ["H", "2i", 0.1713, 0.5681, 0.7437], ["H", "2i", 0.137, 0.4568, 0.5918], ["H", "2i", 0.1479, 0.7675, 0.5466], ["H", "2i", 0.1097, 0.2977, 0.3145], ["H", "2i", 0.1457, 0.6633, 0.0044], ["H", "2i", 0.3096, 0.982, 0.0289], ["H", "2i", 0.3167, 0.8736, 0.3898], ["H", "2i", 0.4045, 0.7494, 0.6679], ["H", "2i", 0.426, 0.5366, 0.065], ["H", "2i", 0.4191, 0.2285, 0.0488], ["O", "2i", 0.2251, 0.8681, 0.6637], ["N", "2i", 0.517, 0.667, 0.6901], ["Br", "2i", 0.288, 0.1613, 0.4993], ["Br", "2i", 0.477, 0.2773, 0.7697]], "relaxed_in": "r²SCAN+rVV10", "starting_structure": "a measured one from the Crystallography Open Database"}, "ground_state": {"method": "r²SCAN+rVV10", "program": "our DFT code", "energy_above_hull_meV_per_atom": 254, "magnetic_order": "none"}, "notes_on_the_results": {"notes": ["What a shell has below the lowest energy that is counted, as in the 2s bands of N, O and F, is left out, so its count can be short. That limit may run through a band here, so the marks and centres of N 2p may depend on it.", "The remaining notes are on the crystal's structure and ground state.", "Its volume ends 6% smaller and its cell's a ends 7% shorter than in the measured structure from which it began. The calculation leaves out thermal and zero-point expansion."]}, "run_times": {"this_property": ["Our DFT code, r²SCAN+rVV10 single point with density of states (78 atoms, 48 k-points, 224-point k-mesh for the density of states): 6.2 min on 16 vCPUs (Intel Xeon)."]}}